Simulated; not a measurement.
{"formula": "LaPtAu4", "space_group": "R3m", "property": "orbital make-up of the electronic states", "method": {"name": "r²SCAN, with Löwdin's projections of the states", "program": "our DFT code", "known_error": "In our tests on 61 crystals, our DFT code and VASP agreed within 0.05 eV on a centre and 1 point on a share nine times in ten, but another choice of orbitals often changes a share by 10 to 60% of itself, and typically moves a centre by 0.1 eV, or by 0.3 for an early metal's d and 0.7 for a metal's p."}, "notes": ["Our DFT code projects the states on free atoms' orbitals, made orthogonal by Löwdin's method, and our own script averages over energy, so counts and shares are approximate.", "A shell's centre is the mean energy of the middle 80% of its filled states, over all its element's atoms, and its marks are the means around their 10% and 90% points. Its count includes its share of the bonds, so a formally empty shell has one too.", "Energies are from the Fermi level, and states are counted down to −12 eV, or −17 for La 5d. A shell may have gaps between its marks, so its centre is a mean and needn't be a level. Weight in a distant band can pull a mark far out, and the centre too.", "Densities of states are of both spins, and are converged to about 5%, except beside narrow peaks and in dips. Those at the Fermi level are averaged over about 0.1 eV, so beside a steep edge they take in its tail.", "The d shell of La is wide enough to take in part of the neighbours' states, so its weight in the filled states and at the Fermi level can be too high.", "The f shell of La is empty in the free atom, so its count is mixed in from other states, and its weight in the filled states and at the Fermi level depends much on the projection.", "These states are calculated without spin–orbit coupling, which would split Au 5d and Pt 5d."], "caution": "Some of these results are doubtful; see the notes after them.", "values": {"filled_shells": {"La 5d": {"electrons_per_atom": 2.2, "centre_eV": -3.71, "lower_mark_eV": -6.6, "upper_mark_eV": -0.7}, "La 4f": {"electrons_per_atom": 0.2, "centre_eV": -2.86, "lower_mark_eV": -5.8, "upper_mark_eV": -0.4}, "Pt 5d": {"electrons_per_atom": 9.1, "centre_eV": -3.02, "lower_mark_eV": -5.8, "upper_mark_eV": -1.7}, "Au 5d": {"electrons_per_atom": 9.7, "centre_eV": -4.75, "lower_mark_eV": -6.5, "upper_mark_eV": -2.9}}, "states_at_the_fermi_level_per_eV_per_atom": 0.55, "mean_states_per_eV_per_atom_in_ranges_from_the_fermi_level": {"−1.5 to 0 eV": 0.25, "−0.3 to 0 eV": 0.37, "0 to 0.3 eV": 0.54, "0 to 1.5 eV": 0.35}, "shares_at_the_fermi_level_percent": {"La 5d": 30, "Au 5d": 16, "Pt 5d": 8, "La 4f": 3, "the rest": 43}, "states_at_the_fermi_level_per_eV_per_atom_of_its_element": {"La 5d": 1.0, "La 4f": 0.11, "Pt 5d": 0.26, "Au 5d": 0.13}}, "structure": {"cell": {"a": 5.529, "c": 13.534}, "sites": [["La", "3a", 0, 0, 0], ["Pt", "3a", 0, 0, 0.3725], ["Au", "3a", 0, 0, 0.7478], ["Au", "9b", 0.1676, 0.8324, 0.2051]], "relaxed_in": "r²SCAN", "starting_structure": "a calculated one, made by putting other elements into a structure from the Materials Project or the Crystallography Open Database and relaxing it with the learned potential PET-OMat"}, "ground_state": {"method": "r²SCAN", "program": "our DFT code", "energy_above_hull_meV_per_atom": 11, "magnetic_order": "none"}, "notes_on_the_results": {"notes": ["Within 1.5 eV of the Fermi level the density of states, per eV and atom and averaged over about 0.1 eV, is highest (0.62) at +0.05 eV. It stays above half of that from −0.23 to +1.08 eV. Within 1.5 eV of the Fermi level it is lowest (0.11) at +1.30 eV.", "The rest of the states lies in shells that aren't named, such as most elements' outer s, or in no orbital, as between the atoms. At the Fermi level it is so large that the named shells are a poor description. Most metals' empty p shells aren't projected on, so their neighbours' counts and shares take in part of that weight."]}, "run_times": {"this_property": ["Our DFT code, r²SCAN single point with density of states (6 atoms, 8×8×8 k-mesh, 15×15×15 k-mesh for the density of states): 29 s on 16 vCPUs (AMD EPYC)."]}}